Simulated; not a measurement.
{"formula": "AgSnF5", "space_group": "C2/c", "property": "surface energy and band edges", "of": {"face": "(1 0 0)", "termination": "F, with F at 1.51 Å and AgSnF at 1.89 Å beneath it as cut"}, "method": {"name": "r²SCAN on a slab, with HSE06 for the band edges that are marked so", "program": "dft", "known_error": "In our tests on ten faces, ionisation energies were on average 0.4 eV off in HSE06 and 0.8 in r²SCAN, and up to 1.1 and 1.7 too low (MgO), and seven faces' affinities 0.3 and 0.4 eV off on average, and up to 0.9 and 1.2; the surface energy is untested."}, "notes": ["The cut breaks 7.3 Ag–F (2.34 Å) bonds per nm², for the two new faces together.", "The slab is bare and stoichiometric. A learned potential (PET-OMat) chose its cut and starting positions, from which r²SCAN relaxed it, with its middle held. A reconstruction may have been missed.", "The values leave out spin–orbit coupling.", "The remaining notes are on the crystal's structure and ground state.", "r²SCAN puts Cu's and Ag's filled d levels too high, so such a compound's gap is typically 1 to 2 eV too narrow, and can close."], "caution": "The crystal's structure or ground state is in some doubt; see the notes after the results.", "structure": {"cell": {"a": 9.196, "b": 6.722, "c": 8.168, "beta": 113.82}, "sites": [["Ag", "4e", 0, 0.5148, 0.25], ["Sn", "4a", 0, 0, 0], ["F", "4e", 0, 0.9694, 0.25], ["F", "8f", 0.0455, 0.2842, 0.503], ["F", "8f", 0.2248, 0.0607, 0.1089]], "relaxed_in": "r²SCAN", "starting_structure": "a calculated one from the Open Quantum Materials Database", "slab": {"atoms": 70, "thickness_A": 21.0, "surface_cell": {"a": 6.72, "b": 8.17, "gamma": 90.0}}}, "values": {"surface_energy_J_per_m2": 0.22, "ionisation_energy_eV": 7.83, "electron_affinity_eV": 6.0, "ionisation_energy_hse06_eV": 8.91, "electron_affinity_hse06_eV": 5.64, "gap_at_face_eV": 1.84, "tensile_surface_stress_averaged_over_directions_N_per_m": 0.2, "outer_atoms_move_out_from_slab_middle_A": {"F": 0.09}}, "ground_state": {"method": "r²SCAN", "program": "dft", "energy_above_hull_meV_per_atom": 2, "magnetic_order": "none"}, "notes_on_the_results": {"notes": ["The remaining notes are on the crystal's structure and ground state.", "The crystal's relaxation moved far from the starting structure."]}, "run_times": {"this_property": ["The learned potential PET-OMat, first guess at the structure, which DFT may not use (14 atoms): 24 s on 4 vCPUs (Intel Xeon).", "The learned potential PET-OMat, screening and relaxations of candidate slabs, 3 runs (at most 128 atoms): from 1.9 min (1 face) to 11 min (15 faces) on 16 vCPUs, summing to 15 min.", "r²SCAN relaxation in a fixed cell, 8 runs (cell with vacuum): from 19 s (28 atoms, 6 k-points, 5 steps) to 2.2 min (84 atoms, 3 k-points, 8 steps) on 16 vCPUs (Intel Xeon), summing to 8.2 min.", "r²SCAN single point, 9 runs (cell with vacuum): from 11 s (28 atoms, 12 k-points) to 71 s (126 atoms, 6 k-points) on 16 vCPUs (Intel Xeon), summing to 4.7 min.", "r²SCAN single point, 5 runs: from 11 s (14 atoms, 54 k-points) to 74 s (28 atoms, 6 k-points, cell with vacuum) on 4 vCPUs (Intel Xeon), summing to 2.5 min.", "r²SCAN single point with band energies, 4 runs (cell with vacuum): from 46 s (42 atoms, 12 k-points, bands at 29 k-points) to 3.8 min (126 atoms, 6 k-points, bands at 14 k-points) on 16 vCPUs (Intel Xeon), summing to 6.6 min.", "r²SCAN single point with band energies, 2 runs (14 atoms, bands at 1 k-point): 11 s (45 k-points) and 14 s (48 k-points) on 4 vCPUs (Intel Xeon).", "HSE06 single point, 4 runs: from 25 s (14 atoms, 48 k-points) to 2.6 min (84 atoms, 2 k-points, cell with vacuum) on 16 vCPUs (Intel Xeon), summing to 5.0 min.", "Together these used 11 vCPU-hours.", "These runs were for 4 cuts of its faces together."]}}